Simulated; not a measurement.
{"formula": "InGa7N8", "space_group": "Cm", "property": "elastic stiffness", "method": {"name": "r²SCAN, from the stresses under strains of about 1% with the atoms relaxed, at 0 K", "program": "dft", "known_error": "In our tests of r²SCAN on semiconductors and insulators without moments, the bulk modulus was typically 6% from the measured one (167 crystals), and the shear modulus 4%, mostly too high (57)."}, "notes": ["The constants are the independent ones, in Voigt's notation, with x along a and y in the plane of a and b.", "The first three moduli are a polycrystal's, as Hill's means of Reuss's and Voigt's bounds, and they give the sound speeds and the Debye temperature. The hydrostatic bulk modulus is a single crystal's, in the limit of zero pressure. The minimum conductivity is Cahill's estimate of what vibrations alone would carry in the same solid fully disordered, at high temperature, and isn't the crystal's.", "An elastically stable crystal can still have unstable vibrations.", "The remaining notes are on the crystal's structure and ground state.", "The gap in r²SCAN is typically 20 to 30% too narrow, by our tests."], "values": {"bulk_modulus_GPa": 187, "shear_modulus_GPa": 102, "young_modulus_GPa": 260, "poisson_ratio": 0.27, "elastically_stable": true, "elastic_constants_GPa": {"C11": 370, "C12": 96.5, "C13": 97.6, "C22": 333, "C23": 128, "C33": 335, "C44": 102, "C55": 88.8, "C66": 88.5, "C15": 0.4, "C25": 0.8, "C35": 0.9, "C46": 0.8}, "density_g_per_cm3": 6.26, "hydrostatic_bulk_modulus_GPa": 187, "bulk_modulus_bounds_GPa": [187, 187], "shear_modulus_bounds_GPa": [101, 104], "universal_anisotropy_index": 0.12, "bulk_over_shear_modulus": 1.82, "young_moduli_along_x_y_z_GPa": [329, 274, 276], "linear_compressibilities_along_x_y_z_per_TPa": [1.76, 1.81, 1.78], "longitudinal_sound_speed_km_per_s": 7.19, "transverse_sound_speed_km_per_s": 4.05, "mean_sound_speed_km_per_s": 4.5, "debye_temperature_K": 588, "minimum_lattice_thermal_conductivity_W_per_m_K": 1.6}, "structure": {"cell": {"a": 10.509, "b": 6.455, "c": 7.669, "beta": 133.15}, "sites": [["In", "2a", 0, 0, 0], ["Ga", "2a", 0.0865, 0, 0.6668], ["Ga", "2a", 0.501, 0, 0.0054], ["Ga", "2a", 0.578, 0, 0.6665], ["Ga", "4b", 0.2498, 0.2524, 0.5026], ["Ga", "4b", 0.3363, 0.2496, 0.1729], ["N", "2a", 0.2018, 0, 0.0009], ["N", "2a", 0.2747, 0, 0.6686], ["N", "2a", 0.69, 0, 0.0039], ["N", "2a", 0.7544, 0, 0.6489], ["N", "4b", 0.0246, 0.2636, 0.1807], ["N", "4b", 0.4376, 0.2522, 0.5038]], "relaxed_in": "r²SCAN", "starting_structure": "an ordered model of a disordered alloy, made by putting other elements into a structure from the Materials Project or the Crystallography Open Database and relaxing it with the learned potential PET-OMat"}, "ground_state": {"method": "r²SCAN", "program": "dft", "energy_above_hull_meV_per_atom": 30, "magnetic_order": "none"}, "run_times": {"this_property": ["r²SCAN relaxation in a fixed cell for the elastic constants, 8 runs (16 atoms, 100 k-points, 4 steps): 12 to 30 s each on 16 vCPUs, summing to 2.5 min."]}}